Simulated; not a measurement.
{"step": "AlH2Cl* → AlH2* + Cl*", "face": "RuAl(100)", "about": "Part of a network of reactions for the thermal atomic layer deposition of RuAl on itself. The slab was cut from the crystal at rev-vdW-DF2's lattice (a = 2.993 Å), and is 8.8 Å thick, with its lowest 57% of atoms held and Al outermost. In rev-vdW-DF2 it had the lowest surface energy of 8 endings of 5 low-index faces that aren't polar, each in its smallest cell, at chemical potentials midway between those of the film's equilibria with its two neighbouring solids. In rev-vdW-DF2's tests of this slab with Cl, CO and an adatom, a finer k-mesh than the energies' moved an energy of adsorption by up to 0.02 eV (0.9%), a wider cell (where the site was the same) by 0.02 eV (0.9%), and more held layers by 0.02 eV (1.2%), where the percentages are of those energies' mean size.", "method": "Plane-wave PAW DFT in our DFT code. rev-vdW-DF2 made the structures and vibrations, from starts that learned potentials proposed, and r²SCAN+rVV10, optB88-vdW and RPBE are single points on those structures. optB88-vdW is close kin to rev-vdW-DF2, so their agreement shows little, and RPBE has no dispersion, so it binds large fragments too weakly. A star marks what is adsorbed. Each fragment is alone in its cell on a clean face, where a film that grows is crowded and rough. Energies are electronic, with no zero-point energy unless they say so. The slab is Al48Ru36, with its lowest 48 atoms held, in a cell of 1.07 nm² by 25 Å, with a dipole correction. Its k-mesh is 2×2 shifted for structures and 3×3 for energies, which are extrapolated from a Gaussian smearing of 0.2 eV. Each energy had a search for lower electronic states. rev-vdW-DF2's also tested for a magnet, and the other methods have spin only where it found one. Wavenumbers are with the slab held still, so by the reduced mass the stretch of a bond to one of its atoms is too low, by up to about half where that atom is much the lighter. Reactants and products are each at their lowest found, and apart, from runs that aren't among those timed here. Free molecules and solids were relaxed in rev-vdW-DF2 too, in cells and meshes of their own, and each method has one cutoff for them and the slab. Atoms count as bonded within 1.22 times the sum of their covalent radii plus 0.1 Å, and hollows of different stacking aren't told apart.", "search": "The learned potential PET-MAD began 18 scans and 40 guesses with the bonds half made, and refined the lowest, which it also tried at 24 other places. Another learned potential climbed from 32 copies of the lowest tops. DFT tried 3 of the lowest paths, and a lower one may exist. Moves between sites and conformers are taken to be faster than the step. One calculator jumped between all these structures, which is the likely cause of any warning on its trajectory's energy.", "known_errors": ["Against 15 barriers of small molecules on Ru, Rh, Ir and NiAl, derived from measurements (three are those of functionals that match molecular beams, one of them RPBE), the mean absolute error was 0.41 eV (46% of the mean size) in rev-vdW-DF2, 0.50 (55%) in r²SCAN+rVV10, 0.35 (39%) in optB88-vdW and 0.16 (18%) in RPBE. On average rev-vdW-DF2 put the 7 from the gas 0.56 eV (77%) too low, the 5 splittings on the surface 0.29 eV (31%) too low and the 3 recombinations 0.28 eV (22%) too high. In rev-vdW-DF2, 29 differences between them of over 0.2 eV (0.87 on average) were 58% off, and 86% had the right sign. So rev-vdW-DF2 missed our pass mark (0.2 eV and 25%, with differences under 50% off and 85% right in sign). RPBE met it. Trends between faces are barely tested. No measured case had a halogen, a precursor or a large ligand, or was on Mo or a silicide.", "In all 26 whole reactions that were checked against tabulated enthalpies (of metal halides, carbonyls and RuO₄), all four methods put the way from the gaseous precursor to the film too far uphill, by a mean 1.6 to 1.9 eV a molecule (47% to 57% of the mean size). Their spread doesn't show this error, and how it's shared among the steps is unknown.", "A random 162 steps were searched again on PET-MAD alone, about three times as hard and from another seed. In rev-vdW-DF2 its top was over 0.1 eV lower (about 14% of a typical barrier) in 24, and that much higher in 11. Only 10 of the lower ones were converged saddles that lead to the products, and those were at most 0.5 eV lower.", "As a test of the program alone, VASP made r²SCAN+rVV10 single points on the same structures for 1099 steps of smaller fragments without spin. Its barriers differed from our DFT code's by a mean 0.004 eV (0.6% of their mean size), and by at most 0.03."], "outcome": "The top is a saddle that was converged on DFT's forces, with a negative curvature along its mode. DFT relaxations from its two sides gave the structures before and after it. Those could stop at 0.05 eV/Å, so either may be a shelf and no true minimum.", "top_above_the_reactants_eV": {"rev-vdW-DF2": 0.5, "r²SCAN+rVV10": 0.8, "optB88-vdW": 0.49, "RPBE": 0.56, "range": "0.31 eV, 53% of their mean size (0.31 eV without RPBE)"}, "top_above_the_free_molecule_eV": {"rev-vdW-DF2": -1.94, "r²SCAN+rVV10": -1.9, "optB88-vdW": -1.92, "RPBE": -1.38, "range": "0.56 eV, 31% of their mean size (0.04 eV without RPBE)", "signs": "agree"}, "reaction_energy_eV": {"rev-vdW-DF2": 0.2, "r²SCAN+rVV10": 0.49, "optB88-vdW": 0.18, "RPBE": 0.15, "range": "0.34 eV, 133% of their mean size (0.31 eV without RPBE)", "signs": "agree"}, "rates": {"about": "By transition-state theory, at kT/h over the highest in free energy of the top and the two sides, with no tunnelling, diffusion or count of equivalent paths. Where two fragments meet, a constant is per site, and is to be multiplied by both coverages. The adsorbate's atoms vibrate harmonically on a rigid slab, with imaginary modes and those under 50 cm⁻¹ raised to that, which understates the entropy of what is loosely bound.", "°C": [200, 300, 400], "forward": {"rev-vdW-DF2_zero_point_change_to_the_top_eV": -0.04, "rev-vdW-DF2_prefactor_over_the_top_at_300_°C_per_s": "2.4e+12", "log10_rate_constant_per_s": {"rev-vdW-DF2": [7.5, 8.4, 9.0], "r²SCAN+rVV10": [4.2, 5.7, 6.7], "optB88-vdW": [7.6, 8.4, 9.0], "RPBE": [6.8, 7.8, 8.5], "range": [3.4, 2.7, 2.3], "range_without_RPBE": [3.4, 2.7, 2.3]}}, "backward": {"rev-vdW-DF2_zero_point_change_to_the_top_eV": 0.0, "rev-vdW-DF2_prefactor_over_the_top_at_300_°C_per_s": "1.1e+12", "log10_rate_constant_per_s": {"rev-vdW-DF2": [8.9, 9.5, 9.9], "r²SCAN+rVV10": [8.8, 9.4, 9.8], "optB88-vdW": [8.7, 9.3, 9.7], "RPBE": [7.7, 8.5, 9.0], "range": [1.2, 1.0, 0.9], "range_without_RPBE": [0.2, 0.2, 0.2]}}, "from_the_gas": {"about": "Of an ideal gas that is trapped at every collision, and then either leaves or takes this step, on 15 sites a nm².", "collisions_per_site_and_s_at_10_Pa": [10000.0, 9100.0, 8400.0], "log10_chance_per_collision": {"rev-vdW-DF2": [0.0, 0.0, 0.0], "r²SCAN+rVV10": [0.0, 0.0, 0.0], "optB88-vdW": [0.0, 0.0, 0.0], "RPBE": [0.0, 0.0, 0.0], "range": [0.0, 0.0, 0.0], "range_without_RPBE": [0.0, 0.0, 0.0]}}}, "in_rev-vdW-DF2": {"apart": {"AlH2Cl*": "Al to 4 Al and 1 Ru; H to 1 Al (×2)", "AlH2*": "Al to 4 Al and 1 Ru; H to 1 Al (×2)", "Cl*": "Cl to 1 Al"}, "along_the_path": {"before": {"eV_against_the_top_on_the_structures_mesh": -0.54, "parting_Al1–Cl2_Å": 2.15, "bonded": "Al to 4 Al and 1 Ru; H to 1 Al (×2)"}, "top": {"eV_against_the_top_on_the_structures_mesh": 0.0, "parting_Al1–Cl2_Å": 3.35, "bonded": "Al to 4 Al and 1 Ru; Cl to 2 Al; H to 1 Al (×2)"}, "after": {"eV_against_the_top_on_the_structures_mesh": -0.21, "parting_Al1–Cl2_Å": 4.91, "bonded": "Al to 4 Al and 1 Ru; Cl to 1 Al; H to 1 Al (×2)"}}, "at_the_top": {"bonds_to_the_slab_Å": {"Al1–Al(s)": [2.66, 2.66, 2.79, 2.97], "Al1–Ru(s)": [2.95], "Cl2–Al(s)": [2.35, 2.74], "H3–Al(s)": [1.81], "H4–Al(s)": [1.75]}, "own_bonds_Å": {"Al1–H3": 1.76, "Al1–H4": 1.75}, "bader_charge_e": -1.7, "bader_charges_e": {"Al1": 0.85, "Cl2": -0.86, "H3": -0.83, "H4": -0.86}, "work_function_eV": {"clean": 3.36, "with_it": 4.21}, "d_band_centre_of_the_bonded_atoms_when_clean_eV": -1.24, "largest_move_of_a_slab_atom_Å": 0.16, "wavenumbers_cm-1": "44i 91 152 202 218 225 573 695 1054 1220 1237 1279", "structure_Å": "Al1 0.00 0.00 1.82; Cl2 3.33 -0.21 2.17; H3 0.51 -1.68 1.90; H4 -1.68 -0.50 1.81; Ru(s) 0.22 -0.06 -1.13; Al(s) 0.64 -2.14 0.16; Al(s) -0.16 2.06 0.15; Al(s) 2.39 0.37 0.09; Al(s) -1.96 -0.49 0.09; Al(s) 4.71 -1.24 0.05"}}, "notes": ["No barrier was sought between the gas and its adsorbed state."], "run_times": ["a search for a fragment's poses with the learned potential PET-MAD (88 atoms): 103 s on 16 vCPUs (AMD EPYC).", "a search for a step's saddles with the learned potential PET-MAD (88 atoms): 436 s on 16 vCPUs (AMD EPYC).", "rev-vdW-DF2 search for a saddle and its ends in our DFT code, with the learned potential PET-MAD choosing the steps, 2 runs (88 atoms): 380 to 803 s each on 16 vCPUs (AMD EPYC).", "rev-vdW-DF2 relaxation of a slab in our DFT code (84 atoms): 28 s on 16 vCPUs (AMD EPYC).", "rev-vdW-DF2 single point on a slab in our DFT code, with a search for lower electronic states, 3 runs (84 to 88 atoms): 19 to 318 s each on 16 vCPUs (AMD EPYC).", "r²SCAN+rVV10 single point on a slab in our DFT code, with a search for lower electronic states, 2 runs (84 to 88 atoms): 89 to 184 s each on 16 vCPUs (AMD EPYC).", "optB88-vdW single point on a slab in our DFT code, with a search for lower electronic states, 2 runs (84 to 88 atoms): 42 to 62 s each on 16 vCPUs (AMD EPYC).", "RPBE single point on a slab in our DFT code, with a search for lower electronic states, 2 runs (84 to 88 atoms): 21 to 40 s each on 16 vCPUs (AMD EPYC).", "searches for saddles and their ends with a learned potential, and not DFT (88 atoms): 25 s on one shared H100.", "rev-vdW-DF2 force constants of an adsorbate by finite differences in our DFT code (88 atoms): 399 s on 16 vCPUs (AMD EPYC)."]}